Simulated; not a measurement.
{"formula": "CsPu2Cl11", "space_group": "Ibam", "property": "Bader charges", "method": {"name": "r²SCAN+U (U = 1 eV on Pu), with Bader's analysis of the density", "program": "our DFT code", "known_error": "In our tests on over 100 crystals, our DFT code's and VASP's mean charges of an element differed by 0.01 e in the median, and by about 0.3 e at most, in perchlorates, where our DFT code's match a calculation with all the electrons."}, "notes": ["Sites are numbered by element in the order of the structure's list, and are given only where an element's atoms differ by 0.05 e or more.", "A Bader charge is not an oxidation state: in a salt it's usually smaller, and in an alloy it also counts how the atoms share the space.", "Our own script averages the atoms' charges, and gives any maximum of the density on a bond between two like atoms of a non-metal or metalloid to those atoms.", "The values leave out spin–orbit coupling.", "The remaining notes are on the crystal's structure and ground state.", "r²SCAN+U can choose the wrong magnetic order, or give one to a crystal that really has none."], "caution": "The crystal's structure or ground state is in some doubt; see the notes after the results.", "structure": {"cell": {"a": 12.14, "b": 12.727, "c": 13.924}, "sites": [["Cs", "4a", 0, 0, 0.25], ["Pu", "8j", 0.1288, 0.3291, 0], ["Cl", "4d", 0.5, 0, 0], ["Cl", "8j", 0.243, 0.1682, 0], ["Cl", "16k", 0.007, 0.2512, 0.1257], ["Cl", "16k", 0.2448, 0.4105, 0.1286]], "relaxed_in": "r²SCAN+U (U = 1 eV on Pu)", "starting_structure": "a calculated one from the Alexandria database"}, "values": {"mean_charges_e": {"Cs": 0.92, "Pu": 2.31, "Cl": -0.5}, "charges_of_unlike_sites_e": {"Cl1": -0.58, "Cl2": -0.49, "Cl3": -0.49, "Cl4": -0.51}, "mean_basin_volumes_Å3": {"Cs": 40.7, "Pu": 16.8, "Cl": 33.7}}, "ground_state": {"method": "r²SCAN+U", "program": "our DFT code", "energy_above_hull_meV_per_atom": 115, "magnetic_order": "antiferromagnetic"}, "notes_on_the_results": {"notes": ["The basins leave out 17% of the cell, where the density is under 0.001 electrons per bohr³.", "The remaining notes are on the crystal's structure and ground state.", "The ground state's moments on plutonium are the spins alone, without the orbital moments that spin–orbit coupling brings. The real moments on plutonium, and their order, may be quite different, or they may vanish."]}, "run_times": {"this_property": ["Our DFT code, r²SCAN+U single point with Bader charges (28 atoms, 45 k-points, spin-polarised): 77 s on 16 vCPUs (AMD EPYC)."]}}